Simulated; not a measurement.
{"formula": "Y2ScRu3", "space_group": "Cmmm", "property": "relaxed structure and formation energy", "method": {"name": "r²SCAN", "program": "dft", "known_error": "On alloys and other crystals with few anions or none in our tests, it missed measured formation enthalpies by 0.05 eV per atom and volumes by 1.5% on average. Its competing phases and elements may have used any of our builds. Put on one zero, their energies agreed within 0.13 meV per atom in nine of ten, but about one magnetic run in fifty ended in another state."}, "notes": ["A learned potential took the relaxation's first steps, and DFT finished it. No distortion of lower symmetry was looked for, except any that an order of spins or orbitals brings, so the crystal may be unstable against one.", "The hull is built from a list of measured and predicted phases of these elements, in the same method. Most of those were relaxed by a learned potential and then loosely by DFT, which in a few left the potential's cell as it was.", "In our tests the cohesive energies of 22 transition metals missed by 0.4 eV per atom on average, and a compound carries its elements' errors in proportion.", "The states at the Fermi level are averaged over about 0.1 eV.", "A label such as Y1 counts that element's sites, in the structure's order.", "The formation energy is relative to hcp Y (ferromagnetic in r²SCAN, unlike the real metal; the moments lower that metal by about 40 meV per Y atom), hcp Sc (ferromagnetic in r²SCAN, unlike the real metal; the moments lower that metal by about 40 meV per Sc atom) and hcp Ru.", "Our list of phases has no other structure of this formula, so none was compared."], "values": {"formation_energy_eV_per_atom": -0.354, "energy_above_hull_meV_per_atom": 49, "cohesive_energy_eV_per_atom": 5.55, "band_gap_eV": 0.0, "states_at_fermi_level_per_eV_per_atom": 0.68, "unenhanced_sommerfeld_coefficient_mJ_per_K2_per_mol_of_atoms": 1.61, "density_g_per_cm3": 7.9, "volume_Å3_per_atom": 18.42, "magnetic_order": "none", "dimensions_of_bonding": 3, "is_polar": false, "nearest_neighbours_Å": {"Sc–Ru": 2.77, "Y–Ru": 2.85}, "neighbours": {"Y1": "8 Ru (4 at 2.91 and 4 at 2.97 Å) and 6 Y at 3.33 Å", "Y2": "8 Ru (4 at 2.85 and 4 at 2.88 Å), 2 Y at 3.33 Å and 4 Sc at 3.35 Å", "Y3": "8 Ru (2 at 2.89, 2 at 2.91 and 4 at 2.93 Å), 4 Y at 3.33 Å and 2 Sc at 3.33 Å", "Sc": "8 Ru (2 at 2.77, 4 at 2.84 and 2 at 2.89 Å), 2 Sc at 3.27 Å and 4 Y (2 at 3.33 and 2 at 3.35 Å)", "Ru1": "6 Y (2 at 2.85 and 4 at 2.91 Å), 2 Sc at 2.89 Å and 6 Ru (1 at 3.22, 4 at 3.36 and 1 at 3.44 Å)", "Ru2": "3 Sc (1 at 2.77 and 2 at 2.84 Å), 5 Y at 2.88 to 2.97 Å and 5 Ru (1 at 3.18, 2 at 3.26 and 2 at 3.36 Å)"}, "lowest_mixture_of_other_formulas": [{"formula": "Y3Ru2", "space_group": "I4/mmm", "share_of_atoms": 0.417, "formation_energy_eV_per_atom": -0.331, "structure_is_by_analogy": true}, {"formula": "ScRu", "space_group": "Pm-3m", "share_of_atoms": 0.333, "formation_energy_eV_per_atom": -0.559, "structure_is_from": "the Materials Project"}, {"formula": "YRu2", "space_group": "P6_3/mmc", "share_of_atoms": 0.25, "formation_energy_eV_per_atom": -0.314, "structure_is_from": "the Materials Project"}], "energy_above_that_mixture_meV_per_atom": 49}, "structure": {"cell": {"a": 4.701, "b": 14.117, "c": 6.663}, "sites": [["Y", "2a", 0, 0, 0], ["Y", "2d", 0, 0, 0.5], ["Y", "4i", 0, 0.3334, 0], ["Sc", "4j", 0, 0.3304, 0.5], ["Ru", "4l", 0, 0.5, 0.258], ["Ru", "8n", 0, 0.1701, 0.2613]], "relaxed_in": "r²SCAN", "before_relaxation": {"source": "a calculated one from the Alexandria database", "space_group": "Cmmm", "cell": {"a": 4.72, "b": 14.176, "c": 6.726}, "sites": [["Y", "2a", 0, 0, 0], ["Y", "2d", 0, 0, 0.5], ["Y", "4i", 0, 0.3333, 0], ["Sc", "4j", 0, 0.3307, 0.5], ["Ru", "4l", 0, 0.5, 0.2581], ["Ru", "8n", 0, 0.1704, 0.263]]}}, "notes_on_the_results": {"notes": ["No lower state came from starting with parallel or opposed spins."]}, "run_times": {"relaxation_and_ground_state": ["The learned potential PET-MAD, first guess at the structure, which DFT may not use (12 atoms): 16 s on 4 vCPUs (Intel Xeon).", "r²SCAN single point, 8 runs (12 atoms): from 14 s (144 k-points, light settings) to 37 s (144 k-points, spin-polarised, light settings) on 4 vCPUs (Intel Xeon), summing to 3.8 min.", "r²SCAN single point, 4 runs: from 7 s (12 atoms, 432 k-points) to 29 s (12 atoms, 144 k-points, spin-polarised, light settings) on 16 vCPUs, summing to 57 s.", "r²SCAN relaxation (12 atoms, 162 k-points, 5 steps): 13 s on 16 vCPUs (AMD EPYC).", "r²SCAN single point with band energies (12 atoms, 192 k-points, bands at 188 k-points): 19 s on 16 vCPUs (Intel Xeon).", "Together these used 40 vCPU-minutes."]}}